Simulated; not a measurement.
{"formula": "ZrB2", "space_group": "P6/mmm", "property": "relaxed structure and ground state", "method": {"name": "B3LYP", "program": "dft", "in_general": "The crystal is relaxed with density functional theory in a plane-wave PAW code, using B3LYP, a hybrid functional that was fitted to molecules, with a fifth of exact exchange, with spin. DFT starts from a learned potential's guess (PET-MAD or PET-OMat) where that lies near the starting structure, and from the starting structure too where the guess goes far. A few collinear magnetic orders are tried wherever a moment survives, and the relaxation keeps the starting symmetry unless such an order lowers it. All this is at 0 K, for perfectly ordered crystals, without zero-point energy, spin–orbit coupling, a Hubbard U or long-range dispersion forces. Here r²SCAN relaxes each crystal first and searches its magnetic orders. B3LYP then relaxes it again on a coarser k-mesh, and its energy is corrected to the usual mesh by the change that r²SCAN shows between the two. In HSE06, where we tested it, that leaves an error of about 2 meV per atom in an insulator, and up to 20 in a metal. Where both functionals give a crystal no moments and a gap of over 0.15 eV, and r²SCAN shows that the coarser mesh displaces its structure, that is corrected in the same way."}, "notes": ["B3LYP began from r²SCAN's result, and ran on a coarser k-mesh. Its energy is corrected to the usual mesh by the change that r²SCAN shows between the two, which in a metal leaves it uncertain by 5 to 20 meV per atom."], "values": {"volume_Å3_per_atom": 10.39, "density_g_per_cm3": 6.01, "formation_energy_eV_per_atom": -0.986, "band_gap_eV": 0.0, "magnetic_order": "none"}, "structure": {"cell": {"a": 3.17, "c": 3.581}, "sites": [["Zr", "1a", 0, 0, 0], ["B", "2d", "1/3", "2/3", 0.5]], "relaxed_in": "B3LYP", "starting_structure": "a measured one from the Crystallography Open Database", "before_relaxation": {"space_group": "P6/mmm", "cell": {"a": 3.165, "c": 3.52}, "sites": [["Zr", "1a", 0, 0, 0], ["B", "2d", "1/3", "2/3", 0.5]]}}, "measured": ["Measured at an unlisted temperature: a = 3.165 Å and c = 3.520 Å (Inorganic Materials (USSR) 8, 669, 1972; COD 1510856). The relaxed volume is 2.0% larger."], "notes_on_the_results": {"notes": ["Relaxed ZrB₂: space group P6/mmm, 3 atoms in the primitive cell, 10.39 Å³ per atom, 6.01 g/cm³", "Neighbours: Zr has 12 B at 2.56 Å and 8 Zr (6 at 3.17 and 2 at 3.58 Å). B has 3 B at 1.83 Å and 6 Zr at 2.56 Å.", "Formation energy: −0.986 eV per atom, from hcp Zr (space group P6_3/mmc) and α-rhombohedral B (space group R-3m).", "Magnetism: no moments. No lower state with moments came from a search in r²SCAN.", "r²SCAN had relaxed the crystal to 10.28 Å³ per atom.", "Band gap (B3LYP): none, so it is a metal."]}, "run_times": {"this_calculation": ["r²SCAN single point, 6 runs (3 atoms): from 4 s (7×7×7 k-mesh, spin-polarised) to 10 s (8,379 k-points) on 4 vCPUs (Intel Xeon), summing to 36 s.", "r²SCAN relaxation, 2 runs (3 atoms): 6 s (1,584 k-points, 5 steps) and 16 s (8,379 k-points, 6 steps) on 4 vCPUs (Intel Xeon).", "B3LYP relaxation (3 atoms, 900 k-points, 4 steps): 92 s on 16 vCPUs (Intel Xeon).", "Together these used 28 vCPU-minutes."]}}